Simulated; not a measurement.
{"formula": "Ta4GeB3", "space_group": "P6_3/mmc", "property": "optical response and colour of a metal", "method": {"name": "r²SCAN", "program": "dft", "known_error": "In our tests on 21 metals, its reflectance near 633 nm missed the measured one by 4 percentage points in the median, but by 19 to 28 in copper, TiN and AuAl₂, and in an earlier test by 38 in VN."}, "notes": ["The spectrum is that of independent particles, without local fields or spin–orbit coupling. The free electrons' damping isn't calculated, but taken as 0.1 eV. The transitions between bands are smeared by 0.1 eV, and their lifetimes, which would smooth peaks and dips, are left out.", "A reflectance is a flat surface's at normal incidence, and the colour is that of its mirror reflection in daylight. They and ε are means over polarisations. The film is free-standing and has that mean ε, and the sunlight is AM1.5G. The sphere is far smaller than the wavelength, and a value for a range is a mean over photon energy.", "The lowest plasmon is taken as the first energy at which ε₁ rises through zero with an ε₂ under 2, or under 5 if that zero is sharp. The strongest peak of energy loss can lie far higher. Over 8 eV ε₁ often grazes zero, so the plasmon can be many eV wide, and another zero could have counted. Its energy hasn't been tested against measurement."], "structure": {"cell": {"a": 3.263, "c": 23.183}, "sites": [["Ta", "4e", 0, 0, 0.1657], ["Ta", "4f", "1/3", "2/3", 0.0556], ["Ge", "2c", "1/3", "2/3", 0.25], ["B", "2a", 0, 0, 0], ["B", "4f", "1/3", "2/3", 0.6139]], "relaxed_in": "r²SCAN", "starting_structure": "a calculated one from the Open Quantum Materials Database"}, "values": {"unscreened_plasma_energy_of_free_electrons_eV": 4.17, "least_unscreened_plasma_energy_over_polarisations_eV": 3.81, "polarisation_of_plasmon_and_onset": "along c", "lowest_plasmon_eV": 21.17, "interband_onset_eV": null, "reflectance_percent": {"450 nm": 47, "550 nm": 47, "633 nm": 49, "650 nm": 50}, "permittivity_at_633_nm": {"ε1": 3.3, "ε2": 18}, "interband_ε2": {"0.5 eV": 31, "0.75 eV": 30, "1 eV": 32, "1.25 eV": 32, "1.5 eV": 28, "2 eV": 17, "3 eV": 16, "5 eV": 12}, "colour_CIELAB": {"L*": 74, "a*": 1, "b*": -1, "C*": 1}, "sunlight_absorbed_by_an_opaque_piece_percent": 46, "daylight_through_a_10_nm_film_percent": 25, "width_of_hyperbolic_range_eV": 0.0, "absorption_of_a_small_sphere_in_water_um2_per_um3": {"400 to 700 nm": 12, "700 to 1350 nm": 4.7}, "mean_interband_ε2_from_800_to_2500_nm": 31}, "ground_state": {"method": "r²SCAN", "program": "dft", "energy_above_hull_meV_per_atom": 110, "magnetic_order": "none"}, "notes_on_the_results": {"notes": ["The free electrons' plasma energy is 4.17 eV (3.8 across c and 4.8 along c). The plasmon is given for light polarised along c, where the crystal conducts best. That polarisation's ε₁ first rises through zero at 0.76 eV, but with an ε₂ of 43 that is too damped to count as a plasmon. The lowest zero that is sharp, or has little loss, is the plasmon at 21.17 eV.", "Up to 8 eV, the mean ε₂ of the transitions between bands has a local peak of 32 at 1.1 eV. For light polarised along c, the ε₂ of the transitions between bands is already over 1 at 0.3 eV, the lowest energy that is looked at, so no onset is given. A clear window, in which it stays under 1 just above the plasmon, is looked for only where the plasmon lies under 5 eV.", "The absorption of a small sphere of it in water has no strong, clear peak between 0.5 and 5 eV, but rises to 41 μm² per μm³ by 5 eV. The sphere's plasmon needs ε₁ near −3.5 and a small ε₂.", "From 0.99 eV to 1.72 eV, ε₁ is negative for one polarisation and positive for another, and that is the widest of several such stretches. But to count as hyperbolic it has to be larger in size than ε₂ in both, and no such range is 0.05 eV wide. Within that stretch it comes nearest at 1.50 eV, where ε is 5.4 + 31i across c and −4.5 + 26i along c."]}, "run_times": {"this_property": ["r²SCAN single point with independent-particle optics (16 atoms, 338 k-points, 183 bands, k·p interpolation between the k-points): 87 s on 4 vCPUs (AMD EPYC)."]}}